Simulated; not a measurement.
{"formula": "InCrF4", "space_group": "C2/m", "property": "magnetic ground state among collinear orders", "method": {"name": "r²SCAN+U+rVV10 (U = 1 eV on Cr)", "program": "dft", "known_error": "On oxides and halides with a U in our tests, it told rightly whether a magnet has a net moment or is an antiferromagnet in 158 of 184, missed measured ordered moments by 0.3 μB on average, and gave an order to 10 of 11 that really have none. Its competing phases and elements may have used any of our builds. Put on one zero, their energies agreed within 0.13 meV per atom in nine of ten, but about one magnetic run in fifty ended in another state."}, "notes": ["The moments are spins alone, and a site's is that within a sphere whose radius is about 0.4 of its atom's shortest bond.", "In our tests on five chlorides and bromides, the gap in r²SCAN with a U was up to 1.5 eV too narrow. We have tested no fluoride, whose gap may be several eV too narrow."], "caution": "Some of these results are doubtful; see the notes after them.", "structure": {"cell": {"a": 12.94, "b": 5.898, "c": 5.102, "beta": 99.91}, "sites": [["In", "4i", 0.2332, 0, 0.7016], ["Cr", "4g", 0, 0.2503, 0], ["F", "4i", 0.021, 0, 0.2473], ["F", "4i", 0.4753, 0, 0.7527], ["F", "8j", 0.1446, 0.2507, 0.9801]], "relaxed_in": "r²SCAN+U+rVV10 (U = 1 eV on Cr)", "starting_structure": "a calculated one from the Alexandria database"}, "values": {"magnetic_order": "ferromagnetic", "kind_of_order_is_decided_in_this_method": false, "net_moment_μB_per_formula_unit": 3.0, "magnetisation_T": 0.36, "site_moments_μB": {"Cr": 2.39}, "list_of_orders": [{"order": "spins opposed in none of the Cr–Cr pairs at 2.95 Å, all at 5.10 Å and all at 6.47 Å", "energy_meV_per_magnetic_atom": 0.0}, {"order": "spins opposed in none of the Cr–Cr pairs at 2.95 Å, all at 5.10 Å and none at 6.47 Å", "energy_meV_per_magnetic_atom": 0.0}, {"order": "parallel spins", "energy_meV_per_magnetic_atom": 0}, {"order": "spins opposed in none of the Cr–Cr pairs at 2.95 Å, none at 5.10 Å and all at 6.47 Å", "energy_meV_per_magnetic_atom": 0.1}, {"order": "spins opposed in all of the Cr–Cr pairs at 2.95 Å, all at 5.10 Å and none at 6.47 Å", "energy_meV_per_magnetic_atom": 6.1}]}, "ground_state": {"method": "r²SCAN+U+rVV10", "program": "dft", "energy_above_hull_meV_per_atom": 49}, "notes_on_the_results": {"notes": ["By their coarse meshes of k-points, the list's energies can be several meV off.", "The crystal's relaxation moved far from the starting structure.", "The crystal's relaxation began in space group P-1 with 12 atoms in the primitive cell, and ended within 0.03 Å of the higher symmetry of space group C2/m.", "Another structure of this formula, one from Alexandria in space group C2/c, lies 47 meV per atom below the crystal.", "The magnetic order is undecided, since the lowest states are too close to rank with confidence. One of them has opposed spins and no net moment, and the values are for another.", "This is the lowest state found from 18 collinear starts. The list's distances and energies, per Cr, are from rougher runs with fewer k-points, on the structure relaxed from parallel spins. With the two compared states relaxed and with the full k-points, the best other state lies within 0.1 meV per Cr of it. The gap depends on the order: in r²SCAN+U+rVV10 and on the same k-points, another state, with opposed spins and no net moment, has a gap that is 0.18 eV wider. The list leaves out further states, from +2.8 up."]}}